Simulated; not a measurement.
{"formula": "Ti2CrNiIr2Al2", "space_group": "P-4m2", "property": "orbital make-up of the electronic states", "method": {"name": "r²SCAN, with Löwdin's projections of the states", "program": "our DFT code", "known_error": "In our tests on 61 crystals, our DFT code and VASP agreed within 0.05 eV on a centre and 1 point on a share nine times in ten, but another choice of orbitals often changes a share by 10 to 60% of itself, and typically moves a centre by 0.1 eV, or by 0.3 for an early metal's d and 0.7 for a metal's p."}, "notes": ["Our DFT code projects the states on free atoms' orbitals, made orthogonal by Löwdin's method, and our own script averages over energy, so counts and shares are approximate.", "A shell's centre is the mean energy of the middle 80% of its filled states, over all its element's atoms, and its marks are the means around their 10% and 90% points. Its count includes its share of the bonds, so a formally empty shell has one too.", "Energies are from the Fermi level, and states are counted down to −12 eV, or −17 for Ti 3d, Cr 3d and Al 3p. A shell may have gaps between its marks, so its centre is a mean and needn't be a level. Weight in a distant band can pull a mark far out, and the centre too.", "Densities of states are of both spins, and are converged to about 5%, except beside narrow peaks and in dips. Those at the Fermi level are averaged over about 0.1 eV, so beside a steep edge they take in its tail.", "The rest of the states lies in shells that aren't named, such as most elements' outer s, or in no orbital, as between the atoms. Most metals' empty p shells aren't projected on, so their neighbours' counts and shares take in part of that weight.", "These states are calculated without spin–orbit coupling, which would split Ir 5d.", "The remaining notes are on the crystal's structure and ground state.", "r²SCAN can give a metal moments that are too large, or that the real one lacks, and can choose the wrong order."], "structure": {"cell": {"a": 4.263, "c": 6.046}, "sites": [["Ti", "2g", 0, 0.5, 0.251], ["Cr", "1a", 0, 0, 0], ["Ni", "1c", 0.5, 0.5, 0.5], ["Ir", "1b", 0.5, 0.5, 0], ["Ir", "1d", 0, 0, 0.5], ["Al", "2g", 0, 0.5, 0.7436]], "relaxed_in": "r²SCAN", "starting_structure": "a calculated one from the Open Quantum Materials Database"}, "values": {"filled_shells": {"Ti 3d": {"electrons_per_atom": 2.9, "centre_eV": -2.81, "lower_mark_eV": -5.6, "upper_mark_eV": -0.7}, "Cr 3d": {"electrons_per_atom": 5.2, "centre_eV": -2.32, "lower_mark_eV": -4.7, "upper_mark_eV": -0.9}, "Ni 3d": {"electrons_per_atom": 8.9, "centre_eV": -2.47, "lower_mark_eV": -4.1, "upper_mark_eV": -1.2}, "Ir 5d": {"electrons_per_atom": 8.0, "centre_eV": -3.87, "lower_mark_eV": -5.5, "upper_mark_eV": -2.1}, "Al 3p": {"electrons_per_atom": 2.5, "centre_eV": -4.01, "lower_mark_eV": -6.6, "upper_mark_eV": -1.3}}, "states_at_the_fermi_level_per_eV_per_atom": 0.49, "mean_states_per_eV_per_atom_in_ranges_from_the_fermi_level": {"−1.5 to 0 eV": 0.44, "−0.3 to 0 eV": 0.44, "0 to 0.3 eV": 0.5, "0 to 1.5 eV": 0.74}, "shares_at_the_fermi_level_percent": {"Ni 3d": 28, "Cr 3d": 22, "Ti 3d": 22, "Ir 5d": 14, "Al 3p": 5, "the rest": 8}, "states_at_the_fermi_level_per_eV_per_atom_of_its_element": {"Ti 3d": 0.43, "Cr 3d": 0.89, "Ni 3d": 1.12, "Ir 5d": 0.28, "Al 3p": 0.11}}, "ground_state": {"method": "r²SCAN", "program": "our DFT code", "energy_above_hull_meV_per_atom": 0, "magnetic_order": "ferrimagnetic"}, "notes_on_the_results": {"notes": ["Within 1.5 eV of the Fermi level the density of states, per eV and atom and averaged over about 0.1 eV, is highest (1.08) at the lower end of that range. Within 1.5 eV of the Fermi level it is lowest (0.22) at −0.35 eV."]}, "run_times": {"this_property": ["Our DFT code, r²SCAN single point with density of states (8 atoms, 384 k-points, 2,816-point k-mesh for the density of states, spin-polarised): 47 s on 16 vCPUs (AMD EPYC)."]}}